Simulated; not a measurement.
{"material": "amorphous SiO₂/largely crystalline HfO₂ with an oxide layer of 75% Ba and 25% La", "family": "dipole layers between amorphous silica and largely crystalline hafnia", "design": {"dopant": "Ba", "codopant": "La", "share": 25}, "added_cations_1e14_per_cm2": {"Ba": 5.44, "La": 1.81}, "method": "Learned potentials made this structure. NEP89 quenched the two films, and PET-MAD relaxed them, and then, with every mass set to 25 u, melted the middle of the stack at 5000 K, held it at 3200 K for 4.5 ps, cooled it to 1400 K in 9 ps and then to 100 K, and relaxed it. r²SCAN at 500 eV (PAW, Γ point, dipole correction) then relaxed it for up to 12 steps, towards 0.12 eV/Å. Atoms tagged 0 stayed where the potentials put them, and those tagged 2 moved as one body. The undoped stacks' and crystalline oxides' values were calculated beforehand in the DFT code, with the same PAW files. A threshold shift is the vacuum step of a blank, which is the same stack with a layer of HfO₂, less this stack's.", "check_against_measurements": "This method missed its check: for six elements, differences between mean shifts were 0.32 V off, where 0.25 was allowed and predicting no change gives 0.44. That supports a large change's direction, and not its size. The other quantities are unchecked. No measured shift was compared for Ba.", "limits": "There is no silicon channel, gate metal or fixed charge, and the layer was put at the interface by hand. The potentials have no explicit long-range electrostatics. PET-MAD's energies favour large dipoles more than r²SCAN's do, so it probably exaggerates differences between layers. The slab's free faces can set its gap. The melt's height is fixed by an assumed volume for each oxide, which the added thickness mostly repeats.", "note": "This is one small glass. Its step scatters from glass to glass by 0.6 to 1.2 V, depending on the layer, so only the mean of many is a prediction. A state's shares are as the DFT code divides it among the atoms, and another division would give other shares.", "zero_of_the_shifts": "The blank only adds HfO₂ to HfO₂, which should shift nothing, yet its vacuum step lies 0.26 ± 0.05 V from that of the stack with no layer, for an unknown cause. So the zero of these shifts is unsure by about that much, and those from the blank were mostly more negative than the measured ones.", "threshold_shift_of_all_cells_V": {"mean": -1.266, "standard_error": 0.076, "cells": 128, "mean_from_the_stack_with_no_layer": -1.001}, "r2SCAN": {"vacuum_step_hafnia_less_silica_eV": -1.774, "slab_gap_eV": 3.759, "highest_filled_state_shares": {"O": 0.95, "Si": 0.03, "Hf": 0.0, "La": 0.01, "Ba": 0.01}, "lowest_empty_state_shares": {"O": 0.4, "Si": 0.0, "Hf": 0.6, "La": 0.0, "Ba": 0.0}, "threshold_shift_V": 0.224, "largest_force_left_eV_per_angstrom": 0.1, "dopants": {"Ba": {"effective_coordination_number": 5.44, "oxygen_bond_angstrom": 2.712, "share_of_its_oxygens_on_Si": 0.69, "share_of_its_oxygens_on_Hf": 0.35}, "La": {"effective_coordination_number": 6.26, "oxygen_bond_angstrom": 2.491, "share_of_its_oxygens_on_Si": 0.64, "share_of_its_oxygens_on_Hf": 0.43}}, "Si_O_Si_bridges": 41, "oxygens_on_one_Si": 14, "O_O_bonds": 0}, "structure_from_the_learned_potentials": {"cell_angstrom": [10.5, 10.5, 30.0], "elements": "O O Si O O O O O O O Si O O O Si Si O O Si Si O O Si Si O O Si O Si Si O Si Si Si Si Si O Si Si O Si O Si O O O O O Si O O O O O O Si O O O O O O O Si O O Si O O O O O Hf O O Hf O O O O O Hf Hf Hf O Hf O O O O Hf O O O Hf O O Hf Hf O O O O O O O Hf O O O Hf Hf Hf O O O O O O O O Hf O O O Hf Hf Hf O Hf O Hf O O Hf O O O O Hf Hf Hf O O O La O O Ba O O Ba O Ba Ba O O Ba Ba La O", "tags": "01011101001011010000100101111100011100000000010100001111011111011111100021121221221111222221221111221121121221112112212122112112122221121122122111111111111111111", "positions_angstrom": [[8.918, 8.432, 8.521], [10.294, 7.673, 15.63], [9.775, 1.052, 7.287], [7.368, 1.692, 11.144], [7.992, 9.828, 10.365], [3.236, 1.145, 11.995], [4.837, 8.443, 8.119], [8.9, 6.236, 13.917], [6.283, 1.078, 8.735], [0.777, 1.049, 6.7], [5.634, 9.479, 12.414], [5.702, 6.305, 5.691], [1.682, 9.37, 11.908], [5.067, 6.858, 10.145], [7.134, 6.383, 6.563], [0.935, 7.993, 11.623], [3.78, 4.45, 5.436], [2.109, 9.531, 5.575], [1.842, 8.138, 6.417], [5.511, 2.351, 8.089], [6.442, 10.358, 13.455], [2.535, 3.349, 7.39], [4.111, 5.93, 6.086], [9.393, 4.31, 10.521], [6.579, 3.515, 7.866], [8.951, 8.89, 13.75], [0.285, 1.571, 10.177], [5.76, 5.417, 12.066], [9.841, 7.595, 14.078], [8.636, 8.353, 10.092], [4.159, 5.885, 7.71], [8.142, 3.76, 7.589], [2.794, 3.078, 8.959], [9.04, 1.306, 16.085], [1.651, 5.308, 10.835], [8.529, 4.674, 13.43], [8.94, 2.442, 6.988], [2.239, 0.499, 6.273], [9.228, 8.556, 6.93], [8.087, 7.658, 6.161], [5.133, 6.892, 8.554], [8.111, 5.044, 6.564], [3.501, 2.99, 6.125], [4.367, 2.756, 9.158], [4.866, 2.257, 6.615], [8.388, 4.564, 11.776], [2.849, 6.98, 5.768], [0.046, 5.452, 10.497], [3.508, 9.333, 8.448], [3.264, 0.193, 7.554], [6.653, 6.576, 8.105], [2.259, 8.384, 7.986], [7.674, 7.122, 10.579], [1.988, 6.936, 10.938], [2.136, 4.676, 12.224], [3.088, 10.121, 11.568], [0.204, 7.961, 6.473], [2.434, 4.506, 9.66], [10.039, 8.238, 10.872], [6.139, 7.926, 12.429], [5.627, 10.222, 10.942], [10.39, 0.989, 15.244], [8.663, 4.085, 9.1], [6.849, 0.506, 10.201], [3.313, 9.732, 9.984], [10.285, 3.006, 10.75], [6.236, 6.732, 11.307], [1.792, 1.935, 9.564], [9.745, 3.729, 13.884], [9.102, 10.183, 6.678], [2.8, 1.732, 5.342], [9.939, 0.973, 8.907], [10.34, 7.989, 24.231], [6.714, 10.342, 18.896], [8.782, 2.61, 20.314], [6.839, 2.741, 24.233], [3.496, 4.912, 19.072], [1.592, 4.035, 24.605], [3.34, 1.266, 22.844], [5.111, 10.45, 20.958], [10.338, 9.241, 22.647], [3.34, 2.74, 24.231], [5.051, 1.2, 19.014], [10.292, 9.289, 20.471], [3.284, 7.508, 19.308], [8.374, 6.227, 19.14], [8.59, 1.596, 24.658], [3.34, 6.517, 22.846], [6.841, 6.516, 22.845], [8.588, 9.284, 24.605], [8.59, 5.404, 23.132], [9.133, 2.42, 17.327], [10.341, 6.518, 22.842], [1.589, 1.594, 24.656], [3.528, 4.289, 16.933], [5.172, 7.892, 20.858], [2.02, 5.75, 17.236], [10.369, 3.82, 20.558], [3.34, 7.99, 24.232], [5.089, 1.594, 24.657], [8.477, 10.416, 20.928], [2.825, 4.012, 15.149], [10.339, 1.267, 22.845], [7.165, 4.313, 14.234], [8.659, 7.916, 20.325], [5.09, 6.844, 24.657], [5.064, 6.406, 19.494], [6.839, 9.24, 22.649], [10.339, 3.991, 22.651], [6.806, 2.376, 18.785], [6.86, 9.016, 20.453], [8.467, 1.034, 18.887], [6.841, 7.989, 24.232], [1.633, 5.275, 20.987], [0.591, 7.944, 19.157], [5.086, 4.035, 24.606], [8.586, 4.036, 24.607], [1.547, 2.766, 20.276], [6.84, 1.267, 22.845], [4.257, 2.501, 17.645], [8.592, 6.844, 24.658], [5.09, 0.154, 23.132], [8.316, 5.903, 17.176], [1.654, 9.975, 21.029], [3.339, 3.99, 22.647], [3.248, 3.705, 20.633], [6.865, 3.612, 20.499], [1.588, 0.154, 23.13], [5.115, 5.123, 21.061], [5.089, 5.404, 23.133], [5.089, 9.284, 24.606], [8.588, 0.155, 23.132], [6.839, 3.989, 22.649], [10.295, 5.171, 19.038], [3.482, 9.235, 20.463], [1.588, 9.285, 24.603], [10.285, 0.161, 19.073], [8.502, 5.085, 20.964], [3.34, 9.239, 22.648], [10.34, 2.74, 24.233], [1.657, 6.262, 19.098], [1.589, 5.404, 23.133], [1.588, 6.844, 24.657], [3.582, 10.337, 18.808], [0.046, 0.727, 11.505], [7.008, 3.876, 16.542], [6.666, 7.536, 18.838], [4.931, 2.583, 20.523], [5.466, 2.886, 12.323], [8.667, 10.465, 17.001], [0.654, 7.365, 13.119], [10.472, 4.959, 16.06], [6.704, 4.992, 19.084], [3.58, 6.251, 13.498], [0.945, 9.657, 16.993], [5.129, 5.318, 16.637], [4.033, 9.227, 12.617], [7.482, 8.303, 16.055], [1.463, 2.441, 13.401], [8.705, 0.587, 13.02], [7.813, 1.731, 15.147]]}, "structure_after_r2SCAN": {"cell_angstrom": [10.5, 10.5, 30.0], "elements": "O O Si O O O O O O O Si O O O Si Si O O Si Si O O Si Si O O Si O Si Si O Si Si Si Si Si O Si Si O Si O Si O O O O O Si O O O O O O Si O O O O O O O Si O O Si O O O O O Hf O O Hf O O O O O Hf Hf Hf O Hf O O O O Hf O O O Hf O O Hf Hf O O O O O O O Hf O O O Hf Hf Hf O O O O O O O O Hf O O O Hf Hf Hf O Hf O Hf O O Hf O O O O Hf Hf Hf O O O La O O Ba O O Ba O Ba Ba O O Ba Ba La O", "tags": "01011101001011010000100101111100011100000000010100001111011111011111100021121221221111222221221111221121121221112112212122112112122221121122122111111111111111111", "positions_angstrom": [[8.918, 8.432, 8.521], [10.508, 7.538, 15.454], [9.775, 1.052, 7.287], [7.365, 1.698, 11.162], [8.035, 9.873, 10.368], [3.346, 1.135, 11.952], [4.837, 8.443, 8.119], [8.986, 6.192, 13.785], [6.283, 1.078, 8.735], [0.777, 1.049, 6.7], [5.689, 9.459, 12.442], [5.702, 6.305, 5.691], [1.753, 9.377, 11.907], [5.103, 6.872, 10.152], [7.134, 6.383, 6.563], [1.011, 8.024, 11.516], [3.78, 4.45, 5.436], [2.109, 9.531, 5.575], [1.842, 8.138, 6.417], [5.511, 2.351, 8.089], [6.502, 10.287, 13.513], [2.535, 3.349, 7.39], [4.111, 5.93, 6.086], [9.447, 4.331, 10.467], [6.579, 3.515, 7.866], [9.095, 8.843, 13.665], [0.325, 1.587, 10.127], [5.868, 5.404, 12.017], [9.957, 7.523, 13.935], [8.677, 8.398, 10.085], [4.159, 5.885, 7.71], [8.142, 3.76, 7.589], [2.794, 3.078, 8.959], [9.484, 1.188, 15.867], [1.658, 5.375, 10.763], [8.608, 4.632, 13.326], [8.94, 2.442, 6.988], [2.239, 0.499, 6.273], [9.228, 8.556, 6.93], [8.087, 7.658, 6.161], [5.133, 6.892, 8.554], [8.111, 5.044, 6.564], [3.501, 2.99, 6.125], [4.367, 2.756, 9.158], [4.866, 2.257, 6.615], [8.431, 4.568, 11.696], [2.849, 6.98, 5.768], [0.059, 5.508, 10.412], [3.508, 9.333, 8.448], [3.264, 0.193, 7.554], [6.653, 6.576, 8.105], [2.259, 8.384, 7.986], [7.738, 7.163, 10.581], [2.037, 6.994, 10.761], [2.106, 4.798, 12.186], [3.162, 10.112, 11.559], [0.204, 7.961, 6.473], [2.437, 4.502, 9.647], [10.106, 8.33, 10.813], [6.158, 7.895, 12.429], [5.677, 10.185, 10.966], [10.794, 0.939, 14.97], [8.663, 4.085, 9.1], [6.852, 0.526, 10.207], [3.363, 9.715, 9.986], [10.366, 3.041, 10.68], [6.311, 6.732, 11.275], [1.834, 1.904, 9.541], [9.83, 3.67, 13.729], [9.102, 10.183, 6.678], [2.8, 1.732, 5.342], [9.939, 0.973, 8.907], [10.792, 7.616, 23.821], [7.155, 9.979, 18.462], [9.22, 2.277, 20.014], [7.291, 2.368, 23.823], [3.84, 4.555, 18.7], [2.045, 3.661, 24.195], [3.792, 0.893, 22.434], [5.57, 10.106, 20.542], [10.79, 8.867, 22.237], [3.792, 2.367, 23.821], [5.519, 0.876, 18.593], [10.759, 8.941, 20.07], [3.706, 7.168, 18.877], [8.851, 5.916, 18.8], [9.042, 1.222, 24.247], [3.792, 6.144, 22.435], [7.293, 6.143, 22.435], [9.04, 8.911, 24.195], [9.042, 5.031, 22.722], [9.61, 2.243, 17.132], [10.793, 6.145, 22.431], [2.041, 1.22, 24.245], [4.041, 4.11, 16.556], [5.596, 7.55, 20.38], [2.46, 5.427, 16.807], [10.815, 3.48, 20.145], [3.792, 7.617, 23.822], [5.541, 1.221, 24.247], [8.915, 10.084, 20.524], [3.771, 3.898, 14.646], [10.791, 0.894, 22.435], [7.275, 4.214, 14.141], [9.109, 7.6, 19.972], [5.542, 6.471, 24.247], [5.501, 6.017, 18.96], [7.291, 8.866, 22.239], [10.791, 3.618, 22.241], [7.272, 2.015, 18.478], [7.28, 8.656, 20.044], [8.926, 0.7, 18.61], [7.293, 7.616, 23.822], [2.054, 4.924, 20.595], [1.013, 7.596, 18.761], [5.538, 3.662, 24.196], [9.038, 3.663, 24.197], [1.974, 2.41, 19.863], [7.292, 0.894, 22.435], [4.868, 2.322, 17.226], [9.044, 6.47, 24.247], [5.542, -0.22, 22.722], [8.719, 5.592, 16.856], [2.123, 9.616, 20.619], [3.791, 3.617, 22.237], [3.67, 3.343, 20.237], [7.29, 3.27, 20.147], [2.04, -0.219, 22.72], [5.549, 4.76, 20.622], [5.541, 5.031, 22.723], [5.541, 8.911, 24.195], [9.04, -0.218, 22.722], [7.291, 3.616, 22.239], [10.748, 4.846, 18.63], [3.948, 8.885, 20.023], [2.04, 8.911, 24.193], [10.757, -0.158, 18.717], [8.979, 4.753, 20.592], [3.792, 8.865, 22.238], [10.792, 2.367, 23.823], [2.097, 5.923, 18.703], [2.041, 5.031, 22.723], [2.04, 6.471, 24.247], [4.062, 10.009, 18.366], [0.157, 0.767, 11.474], [7.408, 3.594, 16.38], [7.152, 7.203, 18.468], [5.335, 2.218, 20.111], [5.467, 2.924, 12.474], [9.136, 10.293, 16.687], [0.742, 7.292, 12.956], [10.795, 4.883, 15.727], [7.219, 4.636, 18.74], [3.747, 6.325, 13.282], [1.326, 9.46, 16.572], [5.502, 5.376, 16.808], [4.081, 9.231, 12.648], [7.665, 8.225, 15.933], [1.601, 2.463, 13.169], [8.774, 0.546, 12.883], [8.179, 1.622, 15.027]]}, "run_times": ["melt and quench of 2 cells with the learned potential PET-MAD, 64 runs (161 atoms): 2,527 to 5,559 s each on 4 vCPUs (AMD EPYC, Intel Xeon).", "r²SCAN relaxation, 128 runs (161 atoms): 138 to 1,475 s each on 16 vCPUs (AMD EPYC, Intel Xeon).", "HSE06 single point, 4 runs (161 atoms): 414 to 770 s each on 16 vCPUs (AMD EPYC, Intel Xeon)."]}